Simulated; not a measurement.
{"formula": "Sc2ZrCo", "space_group": "Cmcm", "property": "Bader charges", "method": {"name": "r²SCAN, with Bader's analysis of the density", "program": "our DFT code", "known_error": "In our tests on over 100 crystals, our DFT code's and VASP's mean charges of an element differed by 0.01 e in the median, and by about 0.3 e at most, in perchlorates, where our DFT code's match a calculation with all the electrons."}, "notes": ["A Bader charge is not an oxidation state: in a salt it's usually smaller, and in an alloy it also counts how the atoms share the space.", "Our own script averages the atoms' charges, and gives any maximum of the density on a bond between two like atoms of a non-metal or metalloid to those atoms.", "Electrons between the atoms, as in an electride, count as an atom's unless the density has a maximum there.", "The remaining notes are on the crystal's structure and ground state.", "r²SCAN puts the magnetic metals Cr, Fe and Co too low in energy beside many of their compounds, so one that has been made can seem unstable, most of all where that element is among its competing phases."], "values": {"mean_charges_e": {"Sc": 1.27, "Zr": -0.08, "Co": -2.46}, "mean_basin_volumes_Å3": {"Sc": 13.5, "Zr": 27.0, "Co": 26.5}}, "structure": {"cell": {"a": 3.302, "b": 10.996, "c": 8.872}, "sites": [["Sc", "8f", 0, 0.1386, 0.071], ["Zr", "4c", 0, 0.4255, 0.25], ["Co", "4c", 0, 0.7553, 0.25]], "relaxed_in": "r²SCAN", "starting_structure": "a calculated one from the Alexandria database"}, "ground_state": {"method": "r²SCAN", "program": "our DFT code", "energy_above_hull_meV_per_atom": 52, "magnetic_order": "none"}, "run_times": {"this_property": ["Our DFT code, r²SCAN single point with Bader charges (8 atoms, 640 k-points): 37 s on 4 vCPUs (AMD EPYC)."]}}